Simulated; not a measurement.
{"formula": "NaPrO2", "space_group": "I4_1/amd", "property": "point defect", "of": {"defect": "F on O's site"}, "method": {"name": "HSE06 supercell at one k-point, with the atoms held where r²SCAN left them after a search in PBEsol, and corrected for its size", "program": "VASP 6.6.1, with our DFT code for the band gap and the permittivities, and pydefect 0.10.1 for the correction"}, "notes": ["Charges from +1 to −1 were calculated, in a supercell of 64 atoms whose images lie 9.6 Å apart. There, at one mean-value k-point, away from Γ, VASP relaxed twelve defect structures with PBEsol, and then, with r²SCAN, the best at each charge that the defect held. A relaxation stops, often at its first step in the second functional, once it is predicted to gain under 4 meV more in the first or 8 meV in the second, and that gain is counted. One that runs out of steps may have up to 50 meV left. The size correction (after Kumagai and Oba) uses a static permittivity of 14 to 27 by axis.", "Only the nearest neighbours are listed, so longer bonds may be left out.", "The remaining notes are on the crystal's structure and ground state.", "Pr is calculated as trivalent, with its 4f electrons held in the core, so their moment and levels are left out. Its PAW file is pslibrary's, regenerated with an added f projector that was set by agreement with VASP.", "Pr's filled 4f level can really lie above the anions' bands, and narrow the gap greatly.", "The gap in r²SCAN is usually too narrow, unless a real 4f level lies inside it."], "caution": "Some of these results are doubtful; see the notes after them.", "values": {"host_band_gap_eV": 4.74, "stable_charges": [1, 0], "further_charges_may_be_stable": true, "transition_levels": [{"charges": "+1/0", "above_valence_band_eV": null, "below_conduction_band_eV": null}]}, "structure": {"origin_choice": 2, "cell": {"a": 4.784, "c": 11.135}, "sites": [["Na", "4a", 0, 0.75, 0.125], ["Pr", "4b", 0, 0.25, 0.375], ["O", "8e", 0, 0.25, 0.156]], "relaxed_in": "r²SCAN", "starting_structure": "a calculated one from the Materials Project"}, "ground_state": {"method": "r²SCAN", "program": "our DFT code", "energy_above_hull_meV_per_atom": 0, "magnetic_order_without_4f_moments": "none"}, "notes_on_the_results": {"notes": ["VASP then ran HSE06 on three of the defect's structures and on the perfect cell, with the atoms held. Those are the states that were stable in r²SCAN or might become so, and the hybrid hasn't tested any other charge. The valence-band top is the perfect cell's highest level, moved by r²SCAN's step from its k-point to the true top, and the gap of 4.7 eV is HSE06's by our DFT code. The 4f electrons of Pr are held in the core, so any band edge, level or trapping that they would bring is left out.", "As the Fermi level rises through the gap, the defect's charge goes from +1 to 0. (+1/0) isn't settled: at a charge of 0, the search for a trapped electron found only one that has at most a quarter of its orbital on any one atom, and whose depth this method can't give. It isn't known whether the defect can turn negative.", "Counting from the valence-band top, the study from r²SCAN's energies, in the same gap, has (+1/0) not settled.", "At a charge of +1, it has 2 Na at 2.46 to 2.50 Å and 3 Pr at 2.52 to 2.61 Å, where O had 2 Na at 2.42 Å and 3 Pr at 2.42 Å.", "In HSE06 some of the charge is in a band at a charge of 0, so that state is left out.", "These further numbers aren't settled. A state at a charge of 0 isn't counted, since some of the charge is in a band. If it is counted, then by HSE06's own states, at +1, 0 and −1, (+1/0) lies 0.30 eV inside the conduction band. The energy of an electron in a wide orbital depends on the cell. At its one k-point, the perfect crystal's lowest empty level lies 0.66 eV above the conduction-band bottom, and the electron gains up to 0.13 eV by exchange with itself.", "HSE06 often makes so wide a gap too narrow, by a few tenths of an eV or, in the widest, by over 2 eV, so levels may lie further from one edge or both than is given, and one just inside the true gap may be missed.", "The remaining notes are on the crystal's structure and ground state.", "Learned potentials relaxed some other structures of this formula and put them higher, and DFT didn't calculate them, so one may still be lower."], "on_the_method": {"known_error": "Twenty donors' levels were 0.13 eV from measured ones on average, but the eight deeper than 0.1 eV were 0.3 off and the worst 1.2."}}, "run_times": {"this_property": ["Our DFT code, r²SCAN single point (8 atoms, 75 k-points): 6 s on 4 vCPUs (Intel Xeon).", "Our DFT code, HSE06 single point with band energies (8 atoms, 75 k-points, bands at 2 k-points): 24 s on 16 vCPUs (AMD EPYC).", "Our DFT code, r²SCAN single point with band energies (8 atoms, 147 k-points, bands at 4 k-points): 8 s on 4 vCPUs (Intel Xeon).", "Our DFT code, r²SCAN DFPT Γ-point phonons, permittivity and Born charges with their ground state (8 atoms, 75 k-points, 144-point k-mesh for the field's response in a reduced basis, 384-point k-mesh for the sum of the electric susceptibility): 3.3 min on 4 vCPUs (AMD EPYC).", "pydefect, finite-size charge corrections, 20 runs: 2 to 4 s each on 4 vCPUs, summing to 52 s.", "Its runs, timed or not, include those on the perfect crystal, and the semilocal search for the defect's structures."]}}